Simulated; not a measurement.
{"formula": "Ca2ScPd3", "space_group": "P4/mmm", "property": "electric field gradients and quadrupole couplings", "method": {"name": "r²SCAN", "program": "our DFT code", "known_error": "In our tests on 74 crystals, 83 quadrupole couplings of various elements lay typically 10% from the measured ones, and within 25% four times in five, though small ones can be far off."}, "notes": ["The gradients are for atoms at rest. Vzz is the tensor's principal value of largest size. A coupling is the size of eQVzz/h, for the isotope's tabulated quadrupole moment Q (Stone, IAEA, INDC(NDS)-0833, 2021). A site's number counts its element's sites in the structure's order."], "caution": "Some of these results are doubtful; see the notes after them.", "structure": {"cell": {"a": 3.39, "c": 10.596}, "sites": [["Ca", "2g", 0, 0, 0.3291], ["Sc", "1a", 0, 0, 0], ["Pd", "1d", 0.5, 0.5, 0.5], ["Pd", "2h", 0.5, 0.5, 0.1396]], "relaxed_in": "r²SCAN", "starting_structure": "a calculated one from the Alexandria database"}, "values": {"sites": {"Ca": {"Vzz_1e21_V_per_m2": -1.36, "asymmetry": 0.0, "isotope": "43Ca", "quadrupole_coupling_size_MHz": 1.34, "highest_NQR_line_MHz": 0.288}, "Sc": {"Vzz_1e21_V_per_m2": 1.18, "asymmetry": 0.0, "Vzz_axis": "along c", "isotope": "45Sc", "quadrupole_coupling_size_MHz": 6.27, "highest_NQR_line_MHz": 1.34}, "Pd1": {"Vzz_1e21_V_per_m2": 4.38, "asymmetry": 0.0, "isotope": "105Pd", "quadrupole_coupling_size_MHz": 70.0, "highest_NQR_line_MHz": 21.0}, "Pd2": {"Vzz_1e21_V_per_m2": -1.42, "asymmetry": 0.0, "isotope": "105Pd", "quadrupole_coupling_size_MHz": 22.7, "highest_NQR_line_MHz": 6.82}}}, "ground_state": {"method": "r²SCAN", "program": "our DFT code", "energy_above_hull_meV_per_atom": 9, "magnetic_order": "none"}, "notes_on_the_results": {"notes": ["The gradient at Pd1 and Pd2 is what is left of large parts that cancel. In our repeats of gradients over 0.3 × 10²¹ V/m² that passed our other checks, our DFT code's and VASP's sizes differed by over a quarter at 3 of 36 sites of Pd and 12 of 55 of Pt.", "At Ca, Pd1 and Pd2, a coarser mesh of k-points may change the gradient by up to a quarter, or by 0.04 × 10²¹ V/m² where it is small."]}, "run_times": {"this_property": ["Our DFT code, r²SCAN single point with electric field gradients (6 atoms, 3,240 k-points): 11 s on 16 vCPUs (AMD EPYC).", "Our DFT code, r²SCAN single point with electric field gradients (6 atoms, 1,536 k-points): 22 s on 4 vCPUs (AMD EPYC).", "Together these used 4.4 vCPU-minutes."]}}